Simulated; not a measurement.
{"formula": "ZnV2O6", "space_group": "P-1", "property": "effective masses", "method": {"name": "r²SCAN without spin–orbit coupling or phonons, as the bare bands' conductivity masses, averaged over each edge's carriers at 300 K", "program": "The DFT code and BoltzTraP2 26.3.1"}, "notes": ["A carrier's mass is the harmonic mean over directions.", "The distance to the next band is the least at one k-point, among the states within 0.1 eV of the edge.", "Coordinates of k are in the reciprocal axes of the conventional cell.", "The remaining notes are on the crystal's structure and ground state.", "In our tests on thirteen oxides of pentavalent V, the gap in r²SCAN was from 13% narrower than the measured one to 30% wider, and more often wider."], "caution": "Some of these results are doubtful; see the notes after them.", "values": {"electron_mass_mₑ": 3.5, "electron_masses_by_direction_mₑ": {"at 6° from c": 1.8, "at 6° from the normal to the bc plane": 3.9, "at 6° from the normal to the ac plane": 20}, "electron_density_of_states_mass_mₑ": 5.5, "effective_density_of_conduction_states_at_300_K_per_cm3": 3.2e+20, "conduction_bottom_at": "zone-boundary point k = (0.5, 0, 0)", "distance_to_the_next_conduction_band_eV": 0.04, "hole_mass_mₑ": 4.1, "hole_masses_by_direction_mₑ": {"at 12° from [110]": 3.0, "at 24° from [1−11]": 4.4, "at 16° from [011]": 5.7}, "hole_density_of_states_mass_mₑ": 4.6, "effective_density_of_valence_states_at_300_K_per_cm3": 2.5e+20, "valence_top_at": "zone-boundary point k = (0, 0.5, 0)", "distance_to_the_next_valence_band_eV": 0.0}, "structure": {"cell": {"a": 4.829, "b": 7.187, "c": 8.883, "alpha": 102.28, "beta": 90.15, "gamma": 93.1}, "sites": [["Zn", "1a", 0, 0, 0], ["Zn", "2i", 0.0208, 0.023, 0.6688], ["V", "2i", 0.1233, 0.5836, 0.7632], ["V", "2i", 0.4552, 0.7126, 0.1064], ["V", "2i", 0.4575, 0.7132, 0.471], ["O", "2i", 0.1074, 0.8222, 0.8003], ["O", "2i", 0.1687, 0.8431, 0.1407], ["O", "2i", 0.1714, 0.8452, 0.4821], ["O", "2i", 0.1936, 0.521, 0.2534], ["O", "2i", 0.3018, 0.5286, 0.9228], ["O", "2i", 0.301, 0.5264, 0.5856], ["O", "2i", 0.3459, 0.1666, 0.3936], ["O", "2i", 0.3493, 0.1651, 0.9878], ["O", "2i", 0.3722, 0.2205, 0.7013]], "relaxed_in": "r²SCAN", "starting_structure": "a calculated one from the Open Quantum Materials Database"}, "ground_state": {"method": "r²SCAN", "program": "dft", "energy_above_hull_meV_per_atom": 9, "magnetic_order": "none"}, "notes_on_the_results": {"on_the_method": {"known_error": "We have no test on bands as narrow as its electrons' and holes', whose masses depend strongly on the functional, and whose real carriers often hop as small polarons."}}, "run_times": {"this_property": ["r²SCAN single point with band energies, 6 runs (27 atoms, 36 k-points): from 8 s (bands at 1 k-point) to 32 s (bands at 320 k-points) on 16 vCPUs, summing to 2.2 min.", "BoltzTraP2, band interpolation and Boltzmann transport (27 atoms, 11 bands, 554 irreducible k-points): 9 s on 4 vCPUs (AMD EPYC).", "Together these used 36 vCPU-minutes."]}}